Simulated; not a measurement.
{"formula": "C7H5N", "space_group": "Pc", "property": "spin–orbit splittings at the band edges", "method": {"name": "r²SCAN with spin–orbit coupling", "program": "dft", "known_error": "In our tests on 11 semiconductors with no atom heavier than tellurium, r²SCAN's split-off energies were typically 5% under the measured ones (in Carrier and Wei, arXiv:cond-mat/0403409), while its gaps are usually too narrow, and its spin splittings have had only one test against measurement (Sakano et al., arXiv:1205.3005)."}, "notes": ["The bands, and so the gap, were made self-consistent with spin–orbit coupling, with no atom moved.", "Coordinates of k are in the reciprocal axes of the conventional cell.", "The remaining notes are on the crystal's structure and ground state.", "In a crystal of molecules, the gap in r²SCAN+rVV10 was typically 35 to 45% narrower than by G₀W₀ in our tests."], "structure": {"cell": {"a": 3.703, "b": 5.894, "c": 12.044, "beta": 95.31}, "sites": [["C", "2a", 0, 0.0143, 0], ["C", "2a", 0.1527, 0.1219, 0.5629], ["C", "2a", 0.3242, 0.2762, 0.6411], ["C", "2a", 0.3761, 0.2164, 0.7543], ["C", "2a", 0.4441, 0.4905, 0.6105], ["C", "2a", 0.6047, 0.3682, 0.1927], ["C", "2a", 0.6434, 0.4435, 0.3024], ["H", "2a", 0.2864, 0.0513, 0.7813], ["H", "2a", 0.4119, 0.4552, 0.024], ["H", "2a", 0.7017, 0.202, 0.1711], ["H", "2a", 0.7696, 0.337, 0.3687], ["H", "2a", 0.8536, 0.1363, 0.9468], ["N", "2a", 0.5318, 0.3518, 0.8329]], "relaxed_in": "r²SCAN+rVV10", "starting_structure": "a measured one from the Crystallography Open Database"}, "values": {"r²SCAN_gap_without_the_coupling_eV": 3.67, "r²SCAN_gap_with_the_coupling_eV": 3.67, "valence_top_at": "near k = (0.14, 0.49, 0)", "conduction_bottom_at": "zone-boundary point k = (0.5, 0.5, 0)", "valence_spin_splitting_meV": 0, "conduction_spin_splitting_meV": 0, "conduction_spin_splitting_coefficient_α_eV_Å": "under 0.05"}, "ground_state": {"method": "r²SCAN+rVV10", "program": "dft", "energy_above_hull_meV_per_atom": 366, "magnetic_order": "none"}, "notes_on_the_results": {"notes": ["Without the coupling, neither edge is a threefold level that lies clear of the other bands, so no split-off energy is given.", "Spins at the valence edge: the band's two branches lie within 1 meV of each other. The edge is a valley away from the k-points at which time reversal makes them meet, so it has no linear coefficient.", "Spins at the conduction edge: the band's two branches lie within 1 meV of each other. Near the zone-boundary point k = (0.5, 0.5, 0) they have no splitting that is linear in k, or one with a coefficient under 0.05 eV Å.", "The remaining notes are on the crystal's structure and ground state.", "Its volume ends 6% smaller than in the measured structure from which it began. The calculation leaves out thermal and zero-point expansion."]}, "run_times": {"this_property": ["r²SCAN single point (26 atoms, 36 k-points): 14 s on 4 vCPUs (AMD EPYC).", "r²SCAN single point (26 atoms, 160 k-points): 9 s on 16 vCPUs (AMD EPYC).", "r²SCAN single point with band energies, 2 runs (26 atoms, 36 k-points): 7 s (bands at 31 k-points) and 13 s (bands at 93 k-points) on 16 vCPUs (AMD EPYC).", "r²SCAN single point with band energies (26 atoms, 36 k-points, bands at 10 k-points): 14 s on 4 vCPUs (Intel Xeon).", "r²SCAN+SOC single point with band energies (26 atoms, 36 k-points, with a search for the band edges over many further k-points): 36 s on 16 vCPUs (AMD EPYC).", "Together these used 19 vCPU-minutes."]}}